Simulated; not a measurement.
{"formula": "Hf3CAs", "space_group": "Cmcm", "property": "Bader charges", "method": {"name": "r²SCAN, with Bader's analysis of the density", "program": "our DFT code", "known_error": "In our tests on over 100 crystals, our DFT code's and VASP's mean charges of an element differed by 0.01 e in the median, and by about 0.3 e at most, in perchlorates, where our DFT code's match a calculation with all the electrons."}, "notes": ["Sites are numbered by element in the order of the structure's list, and are given only where an element's atoms differ by 0.05 e or more.", "A Bader charge is not an oxidation state: in a salt it's usually smaller, and in an alloy it also counts how the atoms share the space.", "Our own script averages the atoms' charges, and gives any maximum of the density on a bond between two like atoms of a non-metal or metalloid to those atoms.", "Electrons between the atoms, as in an electride, count as an atom's unless the density has a maximum there.", "The values leave out spin–orbit coupling."], "values": {"mean_charges_e": {"Hf": 1.38, "C": -2.28, "As": -1.85}, "charges_of_unlike_sites_e": {"Hf1": 1.47, "Hf2": 1.33}, "mean_basin_volumes_Å3": {"Hf": 14.9, "C": 14.2, "As": 23.6}}, "structure": {"cell": {"a": 3.451, "b": 11.051, "c": 8.657}, "sites": [["Hf", "4c", 0, 0.058, 0.25], ["Hf", "8f", 0, 0.3694, 0.0562], ["C", "4a", 0, 0, 0], ["As", "4c", 0, 0.7457, 0.25]], "relaxed_in": "r²SCAN", "starting_structure": "a calculated one from the Alexandria database"}, "ground_state": {"method": "r²SCAN", "program": "our DFT code", "energy_above_hull_meV_per_atom": 0, "magnetic_order": "none"}, "run_times": {"this_property": ["Our DFT code, r²SCAN single point with Bader charges (10 atoms, 576 k-points): 47 s on 4 vCPUs (AMD EPYC)."]}}